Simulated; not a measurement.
{"molecule": "TiF(NMe2)", "what": "How (dimethylamido)fluorotitanium ionises, takes up an electron and breaks into ions, in the gas", "formula": "C2H6FNTi", "ligands": {"NMe2": "dimethylamido"}, "about": "Each species is calculated as one molecule in vacuum, in its lowest form found. Molecules are chosen to fill series, and some have never been made.", "series": ["The ions of MF(NMe2), in the gas", "The ions of Ti(NMe2)X, in the gas", "The ions of TiFX, in the gas", "The ions of TiFₙ(NMe2), in the gas", "The ions of TiF₂₋ₙ(NMe2)ₙ, in the gas", "The ions of TiF(NMe2)ₙ, in the gas", "Ions by the loss of F from MF(NMe2), in the gas", "Ions by the loss of X from Ti(NMe2)X, in the gas", "Ions by the loss of F from TiFX, in the gas", "Ions by the loss of F from TiFₙ(NMe2), in the gas", "Ions by the loss of F from TiF(NMe2)ₙ, in the gas", "Ions by the loss of NMe2 from MF(NMe2), in the gas", "Ions by the loss of NMe2 from Ti(NMe2)X, in the gas", "Ions by the loss of X from TiFX, in the gas", "Ions by the loss of NMe2 from TiFₙ(NMe2), in the gas"], "method": {"program": "PySCF 2.15.1, with density fitting. Our own code converges most of its orbitals, by direct minimisation, moves the atoms, and does some of its sums in a faster order.", "structures": "Relaxed in ωB97X-D3(BJ) and def2-TZVP (def2-SVP on C and H past 12 atoms), with core potentials beyond Kr, and with diffuse s and p functions for an anion. Differences of its forces gave the harmonic vibrations. Hirshfeld's charges and spins rest on spherical, spin-restricted Hartree–Fock atoms in their ground configurations, with fractional fillings.", "search": "A neutral's shapes, conformers and spins were searched with the learned potential OrbMol-v2, and then with DFT. Each ion was relaxed in its likely spins, first in def2-SVP, from the neutral's structure, from forms that the potential proposed and, with up to 8 atoms, from stretched and bent ones. NMe2⁺ also started with a hydrogen moved on to the radical's N, O or S. An ion is given in the lowest form that any start reached, even if its bonds changed. Other isomers weren't searched for, and may lie lower.", "energies": "Differences of single points on those structures, with all electrons and scalar relativity (X2C), in x2c-TZVPPall with diffuse s, p and d functions (on H, x2c-TZVPall with a diffuse s). Each electronic state is the lowest found in ωB97X-D3(BJ), and the other methods start from it. Open shells are unrestricted, and so is a singlet where that was found to lower it. The main method is ωB97M-V, whose VV10 term is added after convergence, and B2GP-PLYP is a double hybrid. Each species has the spin that is lowest in ωB97M-V, unless all three other functionals put another lower. PBE0, and r²SCAN more so, tend to spread a hole or an extra electron too widely, which makes such ions too stable. An anion counts only if it holds its electron, in ωB97M-V and at its own structure, since the energy of one that doesn't depends on the basis.", "CCSD(T)": "On BHandHLYP's determinant of the same state, in x2c-QZVPPall with diffuse s to f functions (on H, x2c-TZVPPall with diffuse s and p). The empty orbitals are cut to the natural ones with fillings over about 10⁻⁴, and MP2 adds the rest. The valence is correlated, with the outer core of groups 1 to 12 and the filled d shell of groups 13 and 14. It isn't extrapolated to a complete basis.", "shared_terms": "Every method's value includes the same spin–orbit shift, from two-component X2C with Boettger's screening, in a split-valence basis, with 30% exact and 70% non-collinear Slater exchange, whose spin part is scaled where a transition metal's spin would otherwise change. In tests that scaling itself lowered a state by up to 0.14 eV (2% of an ionisation energy), and which states had it isn't recorded. The shift can also miss much of a degenerate level's lowering, which matters most in small radicals of heavy metals. Adiabatic values and thresholds are for 0 K, with the same unscaled zero-point energies. Vertical ones have none. An affinity is positive where the anion lies below the neutral.", "neutrals_whose_search_was_refined_in_PBE0-D3(BJ)_in_dft": ["Ti(NMe2)", "TiF", "NMe2"]}, "checks_against_measurements": ["On 24 measured vertical ionisation energies of transition metals' compounds (d⁰ and d¹⁰ halides and oxides, metallocenes and two carbonyls), ωB97M-V is off by a mean of 0.22 eV (2.3%), which passes the limit of 5% that was set beforehand, as do its trends. It had no case like this one, so this counts as unchecked.", "On 23 measured adiabatic ionisation energies of transition metals' compounds (small oxides, carbonyls, Cp compounds and three monofluorides), ωB97M-V is off by a mean of 0.22 eV (2.9%), which passes the limit of 5% that was set beforehand, as do its trends. It had no case like this one, so this counts as unchecked.", "On 36 measured adiabatic electron affinities of transition metals' compounds (mostly oxides and carbonyls, with only two halides), ωB97M-V is off by a mean of 0.20 eV (9.8%), which passes the limit of 12% that was set beforehand, as do its trends. It had no case like this one, so this counts as unchecked.", "On 14 measured vertical detachment energies (two thirds of them of metal halides' closed-shell anions), ωB97M-V is off by a mean of 0.13 eV (2.7%), but that is too few to judge. It gave no value for 1 more. Its mean signed error is -2.0%, and its largest is 0.22 eV. Its differences between related molecules are 17% off, and 5 of the 5 that are clearly not zero have the right sign. The other methods' mean errors are PBE0-D3(BJ) 11.1% on 14, r²SCAN-D4 15.0% on 14, B2GP-PLYP-D3(BJ) 5.4% on 14, CCSD(T) 1.2% on 14.", "On 16 measured thresholds of dissociative ionisation (of halomethanes, three hydrides and three carbonyls), ωB97M-V is off by a mean of 0.25 eV (2.1%), which passes the limit of 3% that was set beforehand, as do its trends. It had no case like this one, so this counts as unchecked.", "Vertical affinities and the other thresholds have no check of their own."], "check_of_the_search": "120 of these molecules, of up to 25 atoms, were drawn at random and calculated again from other starts, with twice the search. Of 63 main-group ones, 59 kept their ionisation energies and adiabatic affinity within 0.05 eV (about 0.5% of an ionisation energy), and in 1 a value changed by over 0.2 eV or only one search found the ion. Of 57 with a transition metal, 54 kept their ionisation energies and adiabatic affinity within 0.05 eV (about 0.5% of an ionisation energy), and in none a value changed by over 0.2 eV or only one search found the ion.", "check_in_a_second_code": "Psi4 1.11 repeated ωB97M-V's single points for 56 small molecules drawn at random, from its own first guess and with no search for the electronic state. Of 99 adiabatic ionisation energies and affinities, 88 agree within 0.02 eV (about 0.2% of an ionisation energy, or 1% of an affinity), and 9 differ by over 0.1 eV. In 8 of those Psi4's total energies are the higher, as they would be if it stopped in a higher state. The median difference is 0.3 meV. ", "doubts": ["Some of these results are doubtful; see the notes after them."], "ionisation": {"vertical_ionisation_energy": {"eV": {"ωB97M-V": 6.64, "PBE0-D3(BJ)": 6.67, "r²SCAN-D4": 6.67, "B2GP-PLYP-D3(BJ)": 6.67, "CCSD(T)": 6.67}, "agreement": "They agree on its sign, and span 0.03 eV (0% of ωB97M-V's).", "of_which_eV": {"spin–orbit": 0.0}}, "adiabatic_ionisation_energy": {"eV": {"ωB97M-V": 6.5, "PBE0-D3(BJ)": 6.52, "r²SCAN-D4": 6.55, "B2GP-PLYP-D3(BJ)": 6.48, "CCSD(T)": 6.53}, "agreement": "They agree on its sign, and span 0.07 eV (1% of ωB97M-V's).", "of_which_eV": {"zero-point": 0.03, "spin–orbit": 0.0}}, "the_ion's_relaxation_from_the_neutral's_structure_in_ωB97M-V_eV": -0.18, "the_orbital_that_is_emptied_in_ωB97M-V": {"percent_on": {"Ti 4s": 46, "Ti 3d": 46, "beyond the free atoms' filled and partly filled shells": 5}, "rms_radius_Å": 1.6, "without_that_electron_it_is_a": "doublet"}}, "attachment": {"vertical_electron_affinity": {"eV": {"ωB97M-V": 0.53, "PBE0-D3(BJ)": 0.4, "r²SCAN-D4": 0.37, "B2GP-PLYP-D3(BJ)": 0.36, "CCSD(T)": 0.62}, "agreement": "They agree on its sign, and span 0.26 eV (49% of ωB97M-V's).", "of_which_eV": {"spin–orbit": 0.0}}, "adiabatic_electron_affinity": {"eV": {"ωB97M-V": 0.65, "PBE0-D3(BJ)": 0.47, "r²SCAN-D4": 0.42, "B2GP-PLYP-D3(BJ)": 0.45, "CCSD(T)": 0.71}, "agreement": "They agree on its sign, and span 0.29 eV (45% of ωB97M-V's).", "of_which_eV": {"zero-point": 0.03, "spin–orbit": 0.0}}, "anion's_vertical_detachment_energy": {"eV": {"ωB97M-V": 0.67, "PBE0-D3(BJ)": 0.52, "r²SCAN-D4": 0.49, "B2GP-PLYP-D3(BJ)": 0.49, "CCSD(T)": 0.75}, "agreement": "They agree on its sign, and span 0.26 eV (39% of ωB97M-V's).", "of_which_eV": {"spin–orbit": 0.0}}, "the_ion's_relaxation_from_the_neutral's_structure_in_ωB97M-V_eV": -0.09, "the_extra_electron's_orbital_in_the_relaxed_anion_in_ωB97M-V": {"percent_on": {"Ti 4s": 61, "Ti 3d": 25, "beyond the free atoms' filled and partly filled shells": 12}, "rms_radius_Å": 2.5, "without_that_electron_it_is_a": "triplet"}}, "breaking": {"a_threshold_is": "The least energy that an electron has to bring, for two parts at rest in their lowest forms. An ion can appear later than that, since no barrier or rate of breaking is calculated, and attachment happens only at the molecule's resonances, which aren't calculated either. A negative threshold means that the step gives out energy. To break a bond into neutrals or an ion pair, an electron usually has to excite the molecule first, which can take several eV more than the energy given. Only the breaks that are listed were calculated, and another, such as one within a ligand or the loss of H2 or HX, may need less.", "breaks": [{"parts": [{"species": "Ti(NMe2)", "name": "(dimethylamido)titanium", "spins": {"Ti(NMe2)": "quartet", "Ti(NMe2)⁺": "triplet", "Ti(NMe2)⁻": "triplet"}, "in_ωB97M-V_eV": {"adiabatic ionisation energy": 5.81, "adiabatic electron affinity": 0.77}}, {"species": "F", "name": "fluorine atom", "spins": {"F": "doublet", "F⁺": "triplet", "F⁻": "singlet"}, "in_ωB97M-V_eV": {"adiabatic ionisation energy": 17.43, "adiabatic electron affinity": 3.34}}], "thresholds": [{"bond dissociation energy at 0 K": "TiF(NMe2) → Ti(NMe2) + F", "eV": {"ωB97M-V": 6.5, "PBE0-D3(BJ)": 6.37, "r²SCAN-D4": 6.58, "B2GP-PLYP-D3(BJ)": 6.56, "CCSD(T)": 6.67}, "agreement": "They agree on its sign, and span 0.30 eV (5% of ωB97M-V's).", "of_which_eV": {"zero-point": -0.06, "spin–orbit": 0.0}}, {"dissociative ionisation": "e⁻ + TiF(NMe2) → Ti(NMe2)⁺ + F + 2 e⁻", "eV": {"ωB97M-V": 12.31, "PBE0-D3(BJ)": 12.27, "r²SCAN-D4": 12.44, "B2GP-PLYP-D3(BJ)": 12.45, "CCSD(T)": 12.59}, "agreement": "They agree on its sign, and span 0.32 eV (3% of ωB97M-V's).", "of_which_eV": {"zero-point": -0.04, "spin–orbit": 0.0}, "dissociation_energy_of_TiF(NMe2)⁺_into_these_in_ωB97M-V_eV": 5.82}, {"dissociative ionisation": "e⁻ + TiF(NMe2) → Ti(NMe2) + F⁺ + 2 e⁻", "eV": {"ωB97M-V": 23.93, "PBE0-D3(BJ)": 23.8, "r²SCAN-D4": 24.1, "B2GP-PLYP-D3(BJ)": 23.93, "CCSD(T)": 24.0}, "agreement": "They agree on its sign, and span 0.30 eV (1% of ωB97M-V's).", "of_which_eV": {"zero-point": -0.06, "spin–orbit": 0.0}, "dissociation_energy_of_TiF(NMe2)⁺_into_these_in_ωB97M-V_eV": 17.44}, {"dissociative attachment": "e⁻ + TiF(NMe2) → Ti(NMe2)⁻ + F", "eV": {"ωB97M-V": 5.73, "PBE0-D3(BJ)": 5.81, "r²SCAN-D4": 6.1, "B2GP-PLYP-D3(BJ)": 5.88, "CCSD(T)": 5.81}, "agreement": "They agree on its sign, and span 0.37 eV (6% of ωB97M-V's).", "of_which_eV": {"zero-point": -0.09, "spin–orbit": 0.0}, "dissociation_energy_of_TiF(NMe2)⁻_into_these_in_ωB97M-V_eV": 6.38}, {"dissociative attachment": "e⁻ + TiF(NMe2) → Ti(NMe2) + F⁻", "eV": {"ωB97M-V": 3.17, "PBE0-D3(BJ)": 3.15, "r²SCAN-D4": 3.29, "B2GP-PLYP-D3(BJ)": 3.21, "CCSD(T)": 3.33}, "agreement": "They agree on its sign, and span 0.18 eV (6% of ωB97M-V's).", "of_which_eV": {"zero-point": -0.06, "spin–orbit": 0.0}, "dissociation_energy_of_TiF(NMe2)⁻_into_these_in_ωB97M-V_eV": 3.81}, {"ion pair": "e⁻ + TiF(NMe2) → Ti(NMe2)⁺ + F⁻ + e⁻", "eV": {"ωB97M-V": 8.98, "PBE0-D3(BJ)": 9.05, "r²SCAN-D4": 9.15, "B2GP-PLYP-D3(BJ)": 9.1, "CCSD(T)": 9.24}, "agreement": "They agree on its sign, and span 0.26 eV (3% of ωB97M-V's).", "of_which_eV": {"zero-point": -0.04, "spin–orbit": 0.0}}]}, {"parts": [{"species": "TiF", "name": "titanium monofluoride", "spins": {"TiF": "quartet", "TiF⁺": "triplet", "TiF⁻": "triplet"}, "in_ωB97M-V_eV": {"adiabatic ionisation energy": 6.82, "adiabatic electron affinity": 0.97}}, {"species": "NMe2", "name": "dimethylaminyl radical", "spins": {"NMe2": "doublet", "NMe2⁺": "singlet", "NMe2⁻": "singlet"}, "in_ωB97M-V_eV": {"adiabatic ionisation energy, to NMe2⁺ (rearranged)": 5.76, "adiabatic electron affinity": 0.47}, "notes": ["NMe2⁺ has 1 stretched or broken C–H bond (1.97 Å) and 1 new N–H contact at a bonding distance (1.02 Å).", "In the search's def2-SVP, the lowest form with the neutral's bonds is a triplet 3.2 eV higher, which may not be a minimum."]}], "thresholds": [{"bond dissociation energy at 0 K": "TiF(NMe2) → TiF + NMe2", "eV": {"ωB97M-V": 3.44, "PBE0-D3(BJ)": 3.42, "r²SCAN-D4": 3.48, "B2GP-PLYP-D3(BJ)": 3.6, "CCSD(T)": 3.79}, "agreement": "They agree on its sign, and span 0.37 eV (11% of ωB97M-V's).", "of_which_eV": {"zero-point": -0.11, "spin–orbit": 0.0}}, {"dissociative ionisation": "e⁻ + TiF(NMe2) → TiF⁺ + NMe2 + 2 e⁻", "eV": {"ωB97M-V": 10.27, "PBE0-D3(BJ)": 10.42, "r²SCAN-D4": 10.62, "B2GP-PLYP-D3(BJ)": 10.49, "CCSD(T)": 10.72}, "agreement": "They agree on its sign, and span 0.45 eV (4% of ωB97M-V's).", "of_which_eV": {"zero-point": -0.1, "spin–orbit": 0.0}, "dissociation_energy_of_TiF(NMe2)⁺_into_these_in_ωB97M-V_eV": 3.77}, {"dissociative ionisation": "e⁻ + TiF(NMe2) → TiF + NMe2⁺ (rearranged) + 2 e⁻", "eV": {"ωB97M-V": 9.2, "PBE0-D3(BJ)": 9.31, "r²SCAN-D4": 9.47, "B2GP-PLYP-D3(BJ)": 9.34, "CCSD(T)": 9.53}, "agreement": "They agree on its sign, and span 0.33 eV (4% of ωB97M-V's).", "of_which_eV": {"zero-point": 0.04, "spin–orbit": 0.0}, "dissociation_energy_of_TiF(NMe2)⁺_into_these_in_ωB97M-V_eV": 2.7}, {"dissociative attachment": "e⁻ + TiF(NMe2) → TiF⁻ + NMe2", "eV": {"ωB97M-V": 2.48, "PBE0-D3(BJ)": 2.62, "r²SCAN-D4": 2.76, "B2GP-PLYP-D3(BJ)": 2.69, "CCSD(T)": 2.71}, "agreement": "They agree on its sign, and span 0.28 eV (11% of ωB97M-V's).", "of_which_eV": {"zero-point": -0.11, "spin–orbit": 0.0}, "dissociation_energy_of_TiF(NMe2)⁻_into_these_in_ωB97M-V_eV": 3.13}, {"dissociative attachment": "e⁻ + TiF(NMe2) → TiF + NMe2⁻", "eV": {"ωB97M-V": 2.98, "PBE0-D3(BJ)": 3.02, "r²SCAN-D4": 3.08, "B2GP-PLYP-D3(BJ)": 3.14, "CCSD(T)": 3.28}, "agreement": "They agree on its sign, and span 0.30 eV (10% of ωB97M-V's).", "of_which_eV": {"zero-point": -0.18, "spin–orbit": 0.0}, "dissociation_energy_of_TiF(NMe2)⁻_into_these_in_ωB97M-V_eV": 3.62}, {"ion pair": "e⁻ + TiF(NMe2) → TiF⁻ + NMe2⁺ (rearranged) + e⁻", "eV": {"ωB97M-V": 8.24, "PBE0-D3(BJ)": 8.51, "r²SCAN-D4": 8.75, "B2GP-PLYP-D3(BJ)": 8.42, "CCSD(T)": 8.44}, "agreement": "They agree on its sign, and span 0.51 eV (6% of ωB97M-V's).", "of_which_eV": {"zero-point": 0.04, "spin–orbit": 0.0}}]}], "notes": ["In ωB97M-V the lowest dissociative ionisation here is e⁻ + TiF(NMe2) → TiF + NMe2⁺ (rearranged) + 2 e⁻, at 9.20 eV. It's the lowest in the other methods too.", "Of the thresholds given, the lowest whose ion keeps its own bonds is e⁻ + TiF(NMe2) → TiF⁺ + NMe2 + 2 e⁻, at 10.27 eV.", "In ωB97M-V the lowest dissociative attachment here is e⁻ + TiF(NMe2) → TiF⁻ + NMe2, at 2.48 eV. It's the lowest in the other methods too."]}, "structures": [{"species": "TiF(NMe2)", "spin": "triplet", "⟨S²⟩_in_ωB97M-V": 2.01, "spins_relaxed": ["singlet", "triplet"], "electronic_energies_of_other_low_spins_over_this_one_eV": {"singlet": {"ωB97M-V": 0.3, "PBE0-D3(BJ)": 0.4, "r²SCAN-D4": 0.39, "B2GP-PLYP-D3(BJ)": 0.39, "note": "This is a mixture of spins (⟨S²⟩ is 0.99 in ωB97M-V), so the pure singlet's gap may differ much. It's probably about twice as large."}}, "starts_relaxed": {"by the learned potential": 50, "by DFT": 2}, "in_ωB97X-D3(BJ)": {"parts": [{"part": "Ti", "count": 1, "Hirshfeld_charge_e": 0.46, "Hirshfeld_spin": 1.93}, {"part": "F", "count": 1, "distances_Å": {"Ti–F": 1.822}, "Hirshfeld_charge_e": -0.32, "Hirshfeld_spin": 0.02}, {"part": "NMe2", "count": 1, "distances_Å": {"Ti–N": 1.893}, "Hirshfeld_charge_e": -0.14, "Hirshfeld_spin": 0.06}], "angles_degrees": {"F–Ti–N": [135]}, "zero_point_energy_eV": 2.266, "atoms_Å": "Ti 0.000 0.000 0.000; F -1.717 -0.272 0.544; C 2.295 0.244 -1.320; N 0.951 -0.214 -1.623; C 0.781 -0.647 -2.987; H 3.049 -0.544 -1.453; H 2.590 1.113 -1.925; H 2.369 0.567 -0.262; H -0.248 -0.978 -3.146; H 0.992 0.164 -3.699; H 1.450 -1.485 -3.232"}}, {"species": "TiF(NMe2)⁺", "spin": "doublet", "⟨S²⟩_in_ωB97M-V": 0.76, "spins_relaxed": ["doublet", "quartet"], "starts_relaxed": {"by the learned potential": 24, "by DFT": 3}, "in_ωB97X-D3(BJ)": {"parts": [{"part": "Ti", "count": 1, "Hirshfeld_charge_e": 1.0, "Hirshfeld_spin": 1.03}, {"part": "F", "count": 1, "distances_Å": {"Ti–F": 1.754}, "Hirshfeld_charge_e": -0.22, "Hirshfeld_spin": 0.0}, {"part": "NMe2", "count": 1, "distances_Å": {"Ti–N": 1.808}, "Hirshfeld_charge_e": 0.22, "Hirshfeld_spin": -0.03}], "angles_degrees": {"F–Ti–N": [130]}, "zero_point_energy_eV": 2.3, "atoms_Å": "Ti 0.000 0.000 0.000; F -1.664 -0.321 0.454; C 2.176 0.236 -1.230; N 0.844 -0.239 -1.581; C 0.640 -0.700 -2.946; H 2.933 -0.549 -1.316; H 2.472 1.113 -1.812; H 2.200 0.562 -0.158; H -0.393 -1.023 -3.070; H 0.849 0.110 -3.651; H 1.306 -1.540 -3.162"}}, {"species": "TiF(NMe2)⁻", "spin": "doublet", "⟨S²⟩_in_ωB97M-V": 0.79, "spins_relaxed": ["doublet", "quartet"], "electronic_energies_of_other_low_spins_over_this_one_eV": {"quartet": {"ωB97M-V": 0.4, "PBE0-D3(BJ)": 0.17, "r²SCAN-D4": 0.17, "B2GP-PLYP-D3(BJ)": 0.31}}, "starts_relaxed": {"by the learned potential": 40, "by DFT": 4}, "in_ωB97X-D3(BJ)": {"parts": [{"part": "Ti", "count": 1, "Hirshfeld_charge_e": -0.21, "Hirshfeld_spin": 1.03}, {"part": "F", "count": 1, "distances_Å": {"Ti–F": 1.85}, "Hirshfeld_charge_e": -0.37, "Hirshfeld_spin": 0.0}, {"part": "NMe2", "count": 1, "distances_Å": {"Ti–N": 1.959}, "Hirshfeld_charge_e": -0.42, "Hirshfeld_spin": -0.03}], "angles_degrees": {"F–Ti–N": [138]}, "zero_point_energy_eV": 2.237, "atoms_Å": "Ti 0.000 0.000 0.000; F -1.786 -0.326 0.353; C 2.585 0.315 -1.382; N 1.214 -0.112 -1.534; C 0.947 -0.567 -2.870; H 3.299 -0.503 -1.589; H 2.837 1.149 -2.062; H 2.774 0.660 -0.359; H -0.096 -0.886 -2.963; H 1.123 0.225 -3.623; H 1.586 -1.424 -3.155"}}], "notes_on_the_results": {"doubts": ["ωB97M-V is 0.45 eV from CCSD(T) for e⁻ + TiF(NMe2) → TiF⁺ + NMe2 + 2 e⁻, so the main value is unsure.", "In the reference determinant of CCSD(T), TiF(NMe2)⁻ is a mixture of spins (⟨S²⟩ is 0.99, against 0.75 for a pure doublet), which makes CCSD(T) and B2GP-PLYP-D3(BJ) less sure.", "The doublet of Ti(NMe2) lies too close to its quartet to be sure of its spin.", "In B2GP-PLYP-D3(BJ), Ti(NMe2)⁺ slid away from the electronic state that it started in.", "In the reference determinant of CCSD(T), TiF(NMe2)⁻ at the neutral's structure is a mixture of spins (⟨S²⟩ is 1.01, against 0.75 for a pure doublet), which makes CCSD(T) and B2GP-PLYP-D3(BJ) less sure."]}, "run_times": ["search over shapes, conformers and spins, with the learned potential OrbMol-v2 (11 atoms): 48 s on 4 vCPUs (AMD EPYC).", "ωB97X-D3(BJ) relaxations of a neutral species, with its vibrations, and its single points in four functionals and with spin–orbit coupling, and its ions at that structure, its Hartree–Fock orbitals and its dipole in small fields, in PySCF, 5 runs (1 to 11 atoms): 14 to 2,726 s each on 4 vCPUs (AMD EPYC).", "CCSD(T) in a quadruple-zeta basis, in PySCF, 6 runs (11 atoms): 1,025 to 2,135 s each on 16 vCPUs (AMD EPYC).", "search over the ions' shapes, conformers and spins, with the learned potential OrbMol-v2, 3 runs (9 to 11 atoms): 34 to 78 s each on 4 vCPUs (AMD EPYC, Intel Xeon).", "ωB97X-D3(BJ) relaxations of a cation, with its vibrations, and its single points in four functionals and with spin–orbit coupling, in PySCF, 5 runs (1 to 11 atoms): 10 to 1,402 s each on 4 vCPUs (AMD EPYC, Intel Xeon).", "ωB97X-D3(BJ) relaxations of an anion, with its vibrations, and its single points in four functionals and with spin–orbit coupling, in PySCF, 5 runs (1 to 11 atoms): 13 to 3,118 s each on 4 vCPUs (AMD EPYC).", "CCSD(T) in a quadruple-zeta basis, in PySCF, 6 runs (10 atoms): 525 to 1,164 s each on 8 vCPUs (AMD EPYC, Intel Xeon).", "CCSD(T) in a quadruple-zeta basis, in PySCF, 9 runs (1 to 9 atoms): 7 to 250 s each on 4 vCPUs (AMD EPYC, Intel Xeon)."]}